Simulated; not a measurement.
{"formula": "RuSi", "space_group": "P2_13", "property": "surface energy and band edges", "of": {"face": "(1 1 1)", "terminations": ["Ru, with 3 Si at 0.61 Å beneath it as cut", "Si, with 3 Ru at 0.97 Å beneath it as cut"]}, "method": {"name": "r²SCAN on a slab, with HSE06 for the band edges that are marked so", "program": "dft", "known_error": "In our tests on ten faces, ionisation energies were on average 0.4 eV off in HSE06 and 0.8 in r²SCAN, and up to 1.1 and 1.7 too low (MgO), and seven faces' affinities 0.3 and 0.4 eV off on average, and up to 0.9 and 1.2; the surface energy is untested."}, "notes": ["The band edges given are the crystal's own.", "The surface stress is rough: in our test on one face of a metal, it went from 0.8 to 1.9 N/m with the mesh and the thickness.", "The cut breaks 31.3 Ru–Si (2.41 to 2.70 Å) and 15.7 Ru–Ru (2.88 Å) bonds per nm², for the two new faces together.", "The slab's two sides differ, so its energy and stress are their means, and any pair of numbers is in the order of the terminations.", "The slab is bare and stoichiometric. A learned potential (PET-OMat) chose its cut and starting positions, from which r²SCAN relaxed it, with its middle held. A reconstruction may have been missed.", "The remaining notes are on the crystal's structure and ground state.", "In an intermetallic compound, boride, carbide or silicide of a transition metal, the gap in r²SCAN can be too wide as well as too narrow."], "caution": "Some of these results are doubtful; see the notes after them.", "values": {"mean_surface_energy_J_per_m2": 2.46, "ionisation_energy_eV": [4.76, 5.08], "electron_affinity_eV": [4.46, 4.78], "ionisation_energy_hse06_eV": [4.95, 5.18], "electron_affinity_hse06_eV": [4.21, 4.43], "work_function_eV": [4.68, 5.0], "mean_tensile_surface_stress_averaged_over_directions_N_per_m": 1.6, "outer_atoms_move_out_from_slab_middle_A": [{"Ru": -0.17}, {"Si": -0.22}]}, "structure": {"cell": {"a": 4.705}, "sites": [["Ru", "4a", 0.1205, 0.1205, 0.1205], ["Si", "4a", 0.4123, 0.4123, 0.4123]], "relaxed_in": "r²SCAN", "starting_structure": "a calculated one from the Materials Project", "slab": {"atoms": 48, "thickness_A": 16.3, "surface_cell": {"a": 6.65, "b": 6.65, "gamma": 60.0}}}, "ground_state": {"method": "r²SCAN", "program": "dft", "energy_above_hull_meV_per_atom": 0, "magnetic_order": "none"}, "notes_on_the_results": {"notes": ["The slab has no gap, because its faces have states of their own or charge passes between them. Moments or a larger reconstruction could open a gap and lower the energy.", "The band edges in HSE06 rest on its gap for the crystal, of 0.74 eV. In our tests on eight semiconductors of Ru or Ir, HSE06's gaps were 0.3 eV wider than measured on average, and r²SCAN's were the nearer in six.", "HSE06 was run on a mesh that is coarse for a slab with no gap, so its band edges are less sure.", "Another cut of this face gives 2.47 J/m², as the mean of its two sides."]}, "run_times": {"this_property": ["The learned potential PET-OMat, screening and relaxations of candidate slabs, 3 runs (at most 128 atoms): from 48 s (1 face) to 2.2 min (8 faces) on 16 vCPUs (AMD EPYC), summing to 4.0 min.", "r²SCAN relaxation in a fixed cell, 12 runs (cell with vacuum): from 41 s (24 atoms, 25 k-points, 6 steps) to 46 min (96 atoms, 24 k-points, 4 steps) on 16 vCPUs, summing to 80 min.", "r²SCAN single point, 15 runs: from 12 s (32 atoms, 20 k-points, cell with vacuum) to 15 min (96 atoms, 45 k-points, cell with vacuum) on 16 vCPUs, summing to 57 min.", "r²SCAN single point, 7 runs: from 28 s (8 atoms, 325 k-points) to 2.9 min (8 atoms, 1,944 k-points) on 4 vCPUs, summing to 8.6 min.", "HSE06 single point with band energies, 3 runs (8 atoms, 128 k-points): from 18 s (bands at 3 k-points) to 85 s (bands at 10 k-points) on 16 vCPUs (AMD EPYC), summing to 2.4 min.", "r²SCAN single point with band energies, 2 runs (8 atoms, bands at 1 k-point): 4 s (128 k-points) and 5 s (250 k-points) on 4 vCPUs (AMD EPYC).", "HSE06 single point, 3 runs (cell with vacuum): from 3.9 min (24 atoms, 25 k-points) to 11 min (32 atoms, 20 k-points) on 16 vCPUs, summing to 23 min.", "HSE06 single point (64 atoms, 8 k-points, cell with vacuum): 34 min on 32 vCPUs (AMD EPYC).", "Together these used 63 vCPU-hours.", "These runs were for 4 cuts of its faces together."]}}